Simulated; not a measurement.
{"formula": "Ba2SrTaO6", "space_group": "P2_1/c", "property": "relaxed structure and formation energy", "method": {"name": "r²SCAN", "program": "dft", "known_error": "On oxides and halides in our tests, it missed measured formation enthalpies by 0.07 eV per atom and volumes by 1% on average. Its competing phases and elements may have used any of our builds. Put on one zero, their energies agreed within 0.13 meV per atom in nine of ten, but about one magnetic run in fifty ended in another state."}, "notes": ["A learned potential took the relaxation's first steps, and DFT finished it. No distortion of lower symmetry was looked for, except any that an order of spins or orbitals brings, so the crystal may be unstable against one.", "The values with spin–orbit coupling rest on a further run, with no atom moved and the spins started along c. All the others leave it out.", "The hull is built from a list of measured and predicted phases of these elements, in the same method. Most of those were relaxed by a learned potential and then loosely by DFT, which in a few left the potential's cell as it was.", "In our tests the cohesive energies of 22 transition metals missed by 0.4 eV per atom on average, and a compound carries its elements' errors in proportion.", "The states at the Fermi level are averaged over about 0.1 eV.", "A label such as O1 counts that element's sites, in the structure's order.", "The formation energy is relative to bcc Ba, fcc Sr (ferromagnetic in r²SCAN, unlike the real metal; the moments lower that metal by about 8 meV per Sr atom), bcc Ta and O₂ molecules.", "Our list of phases has no other structure of this formula, so none was compared.", "r²SCAN can give a metal moments that are too large, or that the real one lacks, and can choose the wrong order."], "caution": "Some of these results are doubtful; see the notes after them.", "values": {"formation_energy_eV_per_atom": -2.99, "energy_above_hull_meV_per_atom": 77, "cohesive_energy_eV_per_atom": 6.08, "band_gap_eV": 0.0, "states_at_fermi_level_per_eV_per_atom": 0.42, "unenhanced_sommerfeld_coefficient_mJ_per_K2_per_mol_of_atoms": 0.99, "density_g_per_cm3": 6.46, "volume_Å3_per_atom": 16.43, "magnetic_order": "ferromagnetic", "kind_of_order_is_decided_in_this_method": false, "net_moment_μB_per_formula_unit": 1.0, "formation_energy_with_spin_orbit_eV_per_atom": -2.989, "band_gap_with_spin_orbit_eV": 0.0, "states_at_fermi_level_with_spin_orbit_per_eV_per_atom": 0.43, "dimensions_of_bonding": 3, "is_polar": false, "nearest_neighbours_Å": {"Ta–O": 1.99, "Sr–O": 2.44, "Ba–O": 2.68}, "neighbours": {"Ba": "10 O at 2.68 to 3.51 Å [2 more O at 3.62 to 3.68 Å]", "Sr": "6 O (2 at 2.44, 2 at 2.45 and 2 at 2.47 Å) [SrO₆ octahedron]", "Ta": "6 O (4 at 1.99 and 2 at 2.00 Å) [TaO₆ octahedron]", "O1": "1 Ta at 1.99 Å, 1 Sr at 2.45 Å and 4 Ba (2 at 2.68 to 2.82 and 2 at 3.48 to 3.51 Å)", "O2": "1 Ta at 1.99 Å, 1 Sr at 2.44 Å and 3 Ba (1 at 2.72, 1 at 2.92 and 1 at 3.12 Å)", "O3": "1 Ta at 2.00 Å, 1 Sr at 2.47 Å and 3 Ba (1 at 2.71, 1 at 2.89 and 1 at 3.14 Å)"}, "shortest_distances_of_other_pairs_Å": {"Ba–Sr": 3.62, "Ba–Ta": 3.62}, "lowest_mixture_of_other_formulas": [{"formula": "Ba3SrTa2O9", "space_group": "P6_3/m", "share_of_atoms": 0.75, "formation_energy_eV_per_atom": -3.275, "structure_is_from": "the Materials Project"}, {"formula": "BaO2", "space_group": "I4/mmm", "share_of_atoms": 0.15, "formation_energy_eV_per_atom": -2.087, "structure_is_from": "the Materials Project"}, {"formula": "SrO", "space_group": "Fm-3m", "share_of_atoms": 0.1, "formation_energy_eV_per_atom": -2.976, "structure_is_from": "the Materials Project"}], "energy_above_that_mixture_meV_per_atom": 77}, "structure": {"cell": {"a": 6.133, "b": 6.183, "c": 10.583, "beta": 125.06}, "sites": [["Ba", "4e", 0.2586, 0.031, 0.7492], ["Sr", "2a", 0, 0, 0], ["Ta", "2d", 0.5, 0, 0.5], ["O", "4e", 0.1999, 0.0236, 0.2777], ["O", "4e", 0.2851, 0.6949, 0.0382], ["O", "4e", 0.355, 0.2462, 0.0459]], "relaxed_in": "r²SCAN", "before_relaxation": {"source": "a calculated one from the Alexandria database", "space_group": "P2_1/c", "cell": {"a": 6.202, "b": 6.239, "c": 10.689, "beta": 124.95}, "sites": [["Ba", "4e", 0.2603, 0.0296, 0.7503], ["Sr", "2a", 0, 0, 0], ["Ta", "2d", 0.5, 0, 0.5], ["O", "4e", 0.1999, 0.0229, 0.2781], ["O", "4e", 0.2891, 0.6984, 0.0391], ["O", "4e", 0.3531, 0.2483, 0.0466]]}}, "notes_on_the_results": {"notes": ["Through its 10 O, Ba shares faces with 2 Ba, 2 Sr and 2 Ta, edges with 4 Ba, 2 Sr and 2 Ta, and corners with 8 Ba. Through its 6 O, Sr shares faces with 4 Ba, edges with 4 Ba, and corners with 6 Ta. Through its 6 O, Ta shares faces with 4 Ba, edges with 4 Ba, and corners with 6 Sr.", "The magnetic order is undecided, since the lowest states are too close to rank with confidence.", "The crystal's carriers and moments are those of holes in its anions' p bands. A functional without exact exchange spreads such holes too far, and so can a hybrid on the same symmetric structure. A real crystal would probably trap them, on single anions or in bonds between two, and not be a magnetic metal."]}, "run_times": {"relaxation_and_ground_state": ["The learned potential PET-MAD, first guess at the structure, which DFT may not use (20 atoms): 14 s on 4 vCPUs (AMD EPYC).", "r²SCAN single point, 2 runs (20 atoms): 15 s (60 k-points, light settings) and 23 s (36 k-points, spin-polarised) on 4 vCPUs (AMD EPYC).", "r²SCAN single point, 56 runs (spin-polarised): from 8 s (20 atoms, 60 k-points, light settings) to 66 s (20 atoms, 280 k-points) on 16 vCPUs (AMD EPYC), summing to 18 min.", "r²SCAN relaxation (20 atoms, 108 k-points, spin-polarised, 5 steps): 19 s on 16 vCPUs (AMD EPYC).", "r²SCAN single point with band energies, 3 runs (20 atoms, 280 k-points, spin-polarised): from 33 s (bands at 20 k-points) to 56 s (bands at 209 k-points) on 16 vCPUs (AMD EPYC), summing to 2.1 min.", "r²SCAN single point with density of states (20 atoms, 60 k-points, 480-point k-mesh for the density of states, spin-polarised): 30 s on 16 vCPUs (AMD EPYC).", "r²SCAN+SOC single point with density of states (20 atoms, 60 k-points, 480-point k-mesh for the density of states): 2.3 min on 16 vCPUs (AMD EPYC).", "Together these used 6.2 vCPU-hours."]}}